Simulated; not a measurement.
{"formula": "Sr2CuGa7", "space_group": "P-4m2", "property": "phonon-limited electrical resistivity", "method": {"name": "Harmonic phonons and their coupling to the electrons by linear response in r²SCAN, without spin–orbit coupling, and then the Boltzmann equation, whose result our own script scales to the converged plasma energy", "program": "dft", "known_error": "In our tests it gave 0.35 to 1.6 times the measured resistivities of 37 compounds, and typically 0.85 times."}, "notes": ["The mesh of phonons stands for a supercell 16 Å wide. The electrons' smearing of 0.4 eV, with which the phonons were calculated, can hide a weak charge-density wave. For the sums over the Fermi surface, the phonons and their coupling were interpolated onto a much denser mesh.", "The resistivity that is given without an axis is the inverse of the conductivity's mean over directions, the mean free path is a mean too, and the plasma energy a root mean square.", "In our tests on 20 superconductors, λ in r²SCAN was typically 1.5 times the value inferred from experiment."], "caution": "Some of these results are doubtful; see the notes after them.", "values": {"resistivity_300K_microohm_cm": 32, "resistivity_by_axis_300K_microohm_cm": {"a": 25, "c": 72}, "resistivity_rise_300K_percent_per_K": 0.35, "resistivity_77K_microohm_cm": 6.5, "resistivity_of_8nm_wire_along_best_of_three_axes_300K_microohm_cm": 40, "current_weighted_mean_free_path_300K_nm": 5.8, "drude_lifetime_300K_fs": 6.7, "electronic_thermal_conductivity_by_wiedemann_franz_300K_W_per_m_K": 23, "plasma_energy_eV": 4.8, "plasma_energy_by_axis_eV": {"a": 5.4, "c": 3.2}, "root_mean_square_fermi_speed_1e6_m_per_s": 0.75, "states_of_both_spins_at_fermi_level_per_eV_per_atom": 0.31, "electron_phonon_coupling_lambda": 0.62, "transport_electron_phonon_coupling": 0.67, "phonon_energy_below_which_half_of_the_transport_coupling_lies_meV": 9.0, "phonon_energy_below_which_half_of_the_resistivity_at_77K_lies_meV": 6.6}, "structure": {"cell": {"a": 4.325, "c": 10.802}, "sites": [["Sr", "2g", 0, 0.5, 0.246], ["Cu", "1a", 0, 0, 0], ["Ga", "1b", 0.5, 0.5, 0], ["Ga", "1c", 0.5, 0.5, 0.5], ["Ga", "1d", 0, 0, 0.5], ["Ga", "2g", 0, 0.5, 0.6376], ["Ga", "2g", 0, 0.5, 0.8743]], "relaxed_in": "r²SCAN", "starting_structure": "a calculated one from the Alexandria database"}, "ground_state": {"method": "r²SCAN", "program": "dft", "energy_above_hull_meV_per_atom": 9, "magnetic_order": "none"}, "notes_on_the_results": {"notes": ["The density of states is averaged over much less than 0.1 eV, and a mean over that range differs from it.", "In μΩ cm, the resistivity is 1207 times the transport coupling, λ_tr, over the square of the plasma energy in eV, times 0.98 for how fully 300 K excites the phonons, and times 0.92 for the rest: the current favours the states that scatter least, and the bands change within kT of the Fermi level. The rise with temperature and the value at 77 K are by Ziman's formula, which at 77 K lay 10 to 80% above the full Boltzmann equation in our tests.", "The wire is a square one along a, the best of three directions at right angles, whose walls scatter every electron diffusely. Wires in other directions may differ: in our two tests on cubic metals, they gave up to 7% more in NiAl, and about twice as much in ReO₃.", "The mean free path isn't scaled to the converged plasma energy, and its convergence with the mesh for the Fermi surface wasn't checked. With an eighth of the points on the mesh for the Fermi surface, the resistivity comes out 4% higher, and changes by up to 4% along single directions, and the wire's differs by 3%. The full mesh's density of states is within 3% of the converged one. There were 2 runs, in which the phonons' mesh, the k-points and the Fermi surface's mesh stood for supercells of the following widths. At 12, 37 and 98 Å, some phonons came out imaginary between the calculated wavevectors. The run at 16, 33 and 98 Å gave this result. Since another run had very soft or imaginary phonons, the crystal may be nearly unstable, and the result is rougher than usual. At q = (0, 0, 0.5), q = (0.5, 0, 0.5) and q = (0.5, 0.5, 0.5) in the reciprocal axes of the cell that is given, where a distortion would double the primitive cell, the phonons are merely interpolated, so an instability there could be missed."]}, "run_times": {"this_property": ["r²SCAN single point, 2 runs (10 atoms): 16 s (64 k-points) and 41 s (432 k-points) on 4 vCPUs (Intel Xeon).", "r²SCAN relaxation, 2 runs (10 atoms, 5 steps): 10 s (196 k-points) and 22 s (432 k-points) on 16 vCPUs.", "r²SCAN DFPT electron–phonon coupling with its ground state, Boltzmann resistivity and Eliashberg equations, completed despite an imaginary phonon (10 atoms, 216 k-points, 8-point q-mesh, 4,096-point fine k- and q-mesh): 49 min on 60 vCPUs (Intel Xeon).", "r²SCAN DFPT electron–phonon coupling with its ground state, Boltzmann resistivity and Eliashberg equations (10 atoms, 128 k-points, 16-point q-mesh, 3,456-point fine k- and q-mesh): 27 min on 60 vCPUs (Intel Xeon).", "Together these used 76 vCPU-hours."]}}